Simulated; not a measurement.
{"formula": "Cs2MnTaS4", "space_group": "Fddd", "property": "effective masses", "method": {"name": "r²SCAN+rVV10 without spin–orbit coupling or phonons, as the bare bands' conductivity masses, averaged over each edge's carriers at 300 K", "program": "The DFT code and BoltzTraP2 26.3.1", "known_error": "Our tests don't cover masses that fail their checks, or that are from a gap under 0.1 eV."}, "notes": ["The remaining notes are on the crystal's structure and ground state.", "r²SCAN+rVV10 can choose the wrong magnetic order, or give one to a crystal that really has none."], "caution": "Some of these results are doubtful; see the notes after them.", "structure": {"origin_choice": 2, "cell": {"a": 5.638, "b": 14.147, "c": 24.625}, "sites": [["Cs", "16g", 0.125, 0.125, 0.3001], ["Mn", "8a", 0.125, 0.125, 0.125], ["Ta", "8b", 0.125, 0.125, 0.625], ["S", "32h", 0.1158, 0.2789, 0.8225]], "relaxed_in": "r²SCAN+rVV10", "starting_structure": "a calculated one from the Alexandria database"}, "values": {"electron_mass_mₑ": null, "hole_mass_mₑ": null}, "ground_state": {"method": "r²SCAN+rVV10", "program": "dft", "energy_above_hull_meV_per_atom": 88, "magnetic_order": "ferromagnetic", "kind_of_order_is_decided_in_this_method": false}, "notes_on_the_results": {"notes": ["Carrier masses, by BoltzTraP2 on the DFT code's bands in r²SCAN+rVV10 without spin–orbit coupling, whose gap is 0.07 eV. They are averaged over the carriers in all of a band edge's valleys at 300 K, with one relaxation time. Below, k is in the reciprocal axes of the conventional cell. The figures in these notes are only a guide, and aren't given as values.", "Electrons, whose edge lies at a point near k = (0.03, 1, 1): 1.24 mₑ along a, 1.56 along b and 29.6 along c, with a harmonic mean of 2.03. Their density-of-states mass, that of one band with both spins which would hold as many carriers as all their valleys do, is 2.19 mₑ. At the edge's own wavevector, the next band of its spin lies 0.02 eV higher. Among the states within 0.1 eV of the edge, that vertical distance falls to zero. The other spin's edge lies about 0.92 eV higher.", "Holes, whose edge lies at a point near k = (0.5, 0.05, 0.02): 0.30 mₑ along a, 8.85 along c and 27.1 along b, with a harmonic mean of 0.86. Their density-of-states mass, that of one band with both spins which would hold as many carriers as all their valleys do, is 2.14 mₑ. At the edge's own wavevector, the next band of its spin lies 0.13 eV lower. Among the states within 0.1 eV of the edge, that vertical distance falls to zero. The other spin's edge lies about 1.23 eV lower.", "With a gap under 0.1 eV the masses are unsure, since a slight error in the levels could close it, or change a light mass greatly.", "The remaining notes are on the crystal's structure and ground state.", "The magnetic order is undecided, since the lowest states are too close to rank with confidence.", "The gap depends on the order: in r²SCAN+rVV10 and on the same k-points, another state, with opposed spins and no net moment, has a gap of 0.20 eV.", "Calculated moments can open a gap as narrow as this crystal's in one that is really a metal, as r²SCAN's do in TaSe₂, though a real gap may also be wider."]}, "run_times": {"this_property": ["r²SCAN+rVV10 single point with band energies, 6 runs (16 atoms, 240 k-points, spin-polarised): from 15 s (bands at 2 k-points) to 41 s (bands at 320 k-points) on 16 vCPUs (AMD EPYC), summing to 3.0 min.", "BoltzTraP2, band interpolation and Boltzmann transport (16 atoms, 4 bands, 444 irreducible k-points): 3 s on 4 vCPUs (Intel Xeon).", "Together these used 49 vCPU-minutes."]}}